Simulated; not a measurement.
{"formula": "Cu8AgAl4", "space_group": "Pmm2", "property": "electric field gradients and quadrupole couplings", "method": {"name": "r²SCAN", "program": "dft", "known_error": "In our tests on 74 crystals, 83 quadrupole couplings of various elements lay typically 10% from the measured ones, and within 25% four times in five, though small ones can be far off."}, "caution": "Some of these results are doubtful; see the notes after them.", "values": {"sites": null}, "structure": {"cell": {"a": 2.779, "b": 4.092, "c": 15.149}, "sites": [["Cu", "1a", 0, 0, 0], ["Cu", "1a", 0, 0, 0.2814], ["Cu", "1b", 0, 0.5, 0.098], ["Cu", "1b", 0, 0.5, 0.6778], ["Cu", "1c", 0.5, 0, 0.4206], ["Cu", "1c", 0.5, 0, 0.6902], ["Cu", "1d", 0.5, 0.5, 0.243], ["Cu", "1d", 0.5, 0.5, 0.5329], ["Ag", "1a", 0, 0, 0.8342], ["Al", "1a", 0, 0, 0.5585], ["Al", "1b", 0, 0.5, 0.3877], ["Al", "1c", 0.5, 0, 0.1402], ["Al", "1d", 0.5, 0.5, 0.9474]], "relaxed_in": "r²SCAN", "starting_structure": "a calculated one from the Alexandria database"}, "ground_state": {"method": "r²SCAN", "program": "dft", "energy_above_hull_meV_per_atom": 104, "magnetic_order": "none"}, "notes_on_the_results": {"notes": ["The gradients are for atoms at rest. Vzz is the tensor's principal value of largest size, in 10²¹ V/m², and η its asymmetry. C_Q is the size of eQVzz/h, for ⁶³Cu, which has spin 3/2 and Q = −220 mb (Stone, IAEA, INDC(NDS)-0833, 2021). A site's number counts its element's sites in the structure's order. None is given as a value, since a gradient at Cu didn't settle.", "At Cu1, Vzz = +2.62 along a (towards a neighbouring Cu) and η = 0.36, so ⁶³Cu has C_Q = 14.0 MHz and its NQR line at 7.12 MHz. A coarser mesh of k-points changes it by 7%.", "At Cu2, Vzz = +1.65 along c and η = 0.47, so ⁶³Cu has C_Q = 8.80 MHz and its NQR line at 4.56 MHz.", "The gradient at Cu3 didn't settle, since its Vzz of about +0.35 changes by 0.10 on a coarser mesh of k-points.", "At Cu4, Vzz = +2.92 along c and η = 0.15, so ⁶³Cu has C_Q = 15.5 MHz and its NQR line at 7.78 MHz.", "At Cu5, Vzz = +1.15 along b and η = 0.18, so ⁶³Cu has C_Q = 6.10 MHz and its NQR line at 3.07 MHz. A coarser mesh of k-points changes it by 9%.", "At Cu6, Vzz = +2.63 along c and η = 0.77, so ⁶³Cu has C_Q = 14.0 MHz and its NQR line at 7.65 MHz.", "At Cu7, Vzz = +2.14 along c and η = 0.14, so ⁶³Cu has C_Q = 11.4 MHz and its NQR line at 5.72 MHz.", "At Cu8, Vzz = −0.76 along c and η = 0.29, so ⁶³Cu has C_Q = 4.06 MHz and its NQR line at 2.06 MHz. A coarser mesh of k-points changes it by 12%.", "By Löwdin's projections, Cu1's d orbitals hold 9.74 electrons, and dxy + dx²−y² − (dxz + dyz)/2 − dz² is −0.02, with z along the axis of Vzz; Cu4's d orbitals hold 9.79 electrons, and dxy + dx²−y² − (dxz + dyz)/2 − dz² is 0.00, with z along the axis of Vzz; Cu6's d orbitals hold 9.78 electrons, and dxy + dx²−y² − (dxz + dyz)/2 − dz² is +0.01, with z along the axis of Vzz. These counts move charge from anions to cations, so they compare only between sites with like neighbours, and to about 0.03 electron. A positive imbalance makes Vzz more positive, but uneven p orbitals, which aren't counted, often outweigh it.", "Vzz at other sites: Ag −6.77 (with η = 0.98, so of unsure sign), Al1 −0.41, Al2 −0.75, Al3 +0.71, Al4 +1.96.", "At another element's site that isn't called unsure, a coarser mesh of k-points may change the gradient by up to a quarter, or by 0.04 × 10²¹ V/m² where it is small."]}, "run_times": {"this_property": ["r²SCAN single point with electric field gradients, 2 runs (13 atoms): 22 s (540 k-points) and 55 s (1,056 k-points) on 16 vCPUs (Intel Xeon).", "r²SCAN single point (13 atoms, 540 k-points): 39 s on 16 vCPUs (Intel Xeon).", "Together these used 31 vCPU-minutes."]}}